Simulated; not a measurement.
{"what": "The passage of one Ag atom through monolayer 1H-WS₂ with one W vacancy.", "series": ["Metals through monolayer 1H-WS₂ with one W vacancy (the metal changes)", "Ag through openings in monolayer 1H-WS₂ (the opening changes)", "Ag through sheets with one metal vacancy (the sheet changes)"], "method": "Plane-wave PAW DFT in our DFT code, with a smooth cutoff about 420 eV, Gaussian smearing of 0.01 eV, a dipole correction and a search for lower electronic states at each minimum and top. Structures, and every value that names no other method, are from r²SCAN+rVV10 on Γ alone, at its own lattice constant. The values of HSE06+rVV10, rev-vdW-DF2, RPBE are single points at those structures, and not their own minima or saddles. HSE06's rVV10 has our DFT code's own fitted damping. RPBE has no dispersion. Each value under energies includes the change that r²SCAN+rVV10 gave on a Γ-centred 3×3 k-mesh. The periodic cell is neutral, with one guest, and the sheet free-standing, with no substrate, metal film or field. Energies are static, with no zero-point or thermal terms, and with collinear spin and no spin–orbit coupling.", "search": "The learned potential PET-MAD-S 1.6 proposed the structures: it dropped the atom on up to ten spots of each face (or of one, where they're alike) and put it at 16 random places in the sheet, all within 2.4 Å of the defect's middle, and relaxed 2 ways through, of which 1 had its minima relaxed in DFT. The minima and tops given here were then relaxed in r²SCAN+rVV10, with every atom free and the cell fixed, the tops by a climbing elastic band. The atom was also dropped into the widest channel in r²SCAN+rVV10 itself. The path is the lowest over all those hops, which may be joined through copies by symmetry. Hops that looked far lower than the highest weren't climbed. No path was tried on which the atom stays behind in place of one of the sheet's, so a lower route may exist.", "lab_check": "The barriers are unchecked, as we found no measured one for a metal's passage through a known opening. Against related measurements, mostly on supported sheets or bulk crystals, r²SCAN+rVV10 missed two of our marks. Taking a top under the free atom's energy plus 0.3 eV as passable, it gave 4 of 5 reported outcomes (3 of them inferred with DFT's help), but not the only one that was blocked, Au at bilayer silica. For K on graphene it gave a binding 46% (0.46 eV) stronger, and a height just over 7% lower, than those on graphite, against marks of 25% and 7%. It met our marks on 6 bond lengths in graphene's holes (1.2% off on average; 4 are EXAFS fits of N-doped carbon powders) and on adatoms' sites and magnetism (5 of 6 right, but not Co's site).", "known_errors": "The search can miss a lower path or minimum. A second one, with other random starts and twice the effort, moved 5 of 58 random cases' barriers by over 0.1 eV: one down by 0.4 eV (53%), and four up by 8 to 14%. Another learned potential led DFT to a barrier over 0.1 eV lower in 2 of 27 (by 4 to 5%), and to such a deeper minimum in 1 of 28 (by 7% of its binding). Cells about twice as large moved 10 barriers by 0.05 eV on average (1.5% of their mean, but 45% of the smallest), and their binding energies by up to 7%, though the cases that depend most on the k-mesh weren't among them. In 4 cases VASP, on the same structures, differed by up to 0.02 eV in the barrier (at most 8%) and up to 0.13 eV in the binding energy (29% of that one).", "definitions": "A minimum counts if the guest has pulled none of the sheet's atoms from its place and lies within 3.2 Å of the defect's axis, or else only where no other was found. A landing is the lowest such one that an atom dropped from that side relaxed into, which can lie within the sheet, or at which the proposed paths stopped at over 2.1 Å from the middle on that side, if the way from there has the same top. A barrier is the path's top over that landing, so it leaves out the energy to get away again afterwards. The binding energy is the free atom's and the empty sheet's, less that of the deepest minimum that counts, which needn't lie on the path. A height is over the sheet's middle plane, as that lies about the atom. The solid metal is fcc Ag.", "empty_sheet": {"cell": "W26S54", "unstrained_lattice_constant_A": 3.17, "faces_are_alike": true, "widest_straight_channel_radius_to_the_nuclei_A": 1.91, "cell_moment_muB": {"r²SCAN+rVV10": 0.0, "HSE06+rVV10": 0.0, "rev-vdW-DF2": 0.0, "RPBE": 0.0}, "highest_filled_and_lowest_empty_level_from_the_upper_vacuum_eV": {"r²SCAN+rVV10": [-5.85, -5.22], "HSE06+rVV10": [-6.18, -5.13]}, "about": "This is the lowest form that was found from starts near the plain cut. One whose atoms have hopped to other sites could be lower.", "largest_move_as_the_opening_relaxed_A": 0.09}, "free_atom_moment_muB": {"r²SCAN+rVV10": 1.0, "HSE06+rVV10": 1.0, "rev-vdW-DF2": 1.0, "RPBE": 1.0}, "outcome": "In r²SCAN+rVV10 the opening holds the atom 2.7 eV more tightly than the perfect sheet does, so getting away costs more than passing.", "energies": {"barrier_from_above_eV": {"r²SCAN+rVV10": 0.02, "HSE06+rVV10": 0.01, "rev-vdW-DF2": 0.02, "RPBE": 0.02}, "binding_energy_eV": {"r²SCAN+rVV10": 3.42, "HSE06+rVV10": 3.54, "rev-vdW-DF2": 2.88, "RPBE": 1.89}, "top_over_the_free_atom_eV": {"r²SCAN+rVV10": -3.4, "HSE06+rVV10": -3.53, "rev-vdW-DF2": -2.86, "RPBE": -1.87}, "deepest_minimum_over_the_solid_metal_eV": {"r²SCAN+rVV10": -0.26}, "top_over_the_solid_metal_eV": {"r²SCAN+rVV10": -0.24}, "deepest_minimum_over_an_adatom_on_the_perfect_sheet_eV": {"r²SCAN+rVV10": -2.72, "HSE06+rVV10": -2.97, "rev-vdW-DF2": -2.31, "RPBE": -1.85}, "top_over_an_adatom_on_the_perfect_sheet_eV": {"r²SCAN+rVV10": -2.7, "HSE06+rVV10": -2.96, "rev-vdW-DF2": -2.29, "RPBE": -1.83}}, "agreement": {"barrier_from_above": "The 4 functionals span 0.01 eV, and agree on the sign.", "binding_energy": "The 4 functionals span 1.65 eV (48% of r²SCAN+rVV10's value), and agree on the sign.", "top_over_the_free_atom": "The 4 functionals span 1.66 eV (49% of r²SCAN+rVV10's value), and agree on the sign."}, "landing_from_above": {"height_A": 0.29, "nearest_neighbours_A": {"S": [2.46, 2.49, 2.49, 2.67], "W": [3.09, 3.1, 3.23, 3.23]}, "guest_hirshfeld_moment_muB": 0.06, "guest_bader_charge_e": 0.44, "largest_move_of_a_sheet_atom_A": 0.33, "cell_moment_muB": {"r²SCAN+rVV10": 1.0, "HSE06+rVV10": 1.0, "rev-vdW-DF2": 1.0, "RPBE": 1.0}, "highest_filled_and_lowest_empty_level_from_the_upper_vacuum_eV": {"r²SCAN+rVV10": [-5.37, -4.97], "HSE06+rVV10": [-5.63, -4.84]}}, "top_of_the_path": {"height_A": -0.0, "nearest_neighbours_A": {"S": [2.56, 2.56, 2.64, 2.64, 2.64, 2.64], "W": [3.08, 3.08, 3.21, 3.21]}, "guest_hirshfeld_moment_muB": 0.06, "guest_bader_charge_e": 0.44, "largest_move_of_a_sheet_atom_A": 0.23, "cell_moment_muB": {"r²SCAN+rVV10": 1.0, "HSE06+rVV10": 1.0, "rev-vdW-DF2": 1.0, "RPBE": 1.0}, "highest_filled_and_lowest_empty_level_from_the_upper_vacuum_eV": {"r²SCAN+rVV10": [-5.41, -5.01], "HSE06+rVV10": [-5.67, -4.89]}, "energy_of_bending_the_sheet_alone_eV": 0.41}, "path": {"about": "From above to below, in r²SCAN+rVV10, without the finer mesh. Energies count from the landing from above, and the images' include the smearing's entropy.", "steps": [{"minimum_eV": 0.0, "height_A": 0.29, "nearest_neighbours_A": {"S": [2.46, 2.49, 2.49, 2.67], "W": [3.09, 3.1, 3.23, 3.23]}}, {"hop": "climbed", "top_eV": 0.02, "images_height_A": [0.29, 0.23, 0.13, -0.0, -0.14, -0.23, -0.29], "images_eV": [0.0, 0.0, 0.01, 0.02, 0.01, 0.0, 0.0], "images_cell_moment_muB": [1.0, 1.0, 1.0, 1.0, 1.0, 1.0, 1.0]}, {"minimum_eV": 0.0, "height_A": -0.29, "nearest_neighbours_A": {"S": [2.46, 2.49, 2.49, 2.67], "W": [3.09, 3.1, 3.23, 3.23]}}], "crosses_this_far_from_the_axis_A": 0.2}, "structures": {"about": "Cartesian positions in Å, from r²SCAN+rVV10, of the guest and of 24 of the sheet's atoms about its way.", "cell": [[14.265, 8.236, 0.0], [-14.265, 8.236, 0.0], [0.0, 0.0, 17.0]], "empty": ["W 3.18 -0.07 0.00", "S 4.80 -0.94 1.56", "S 4.80 -0.94 -1.56", "S -3.12 1.80 1.54", "S -3.12 1.80 -1.54", "S 1.66 -0.96 1.56", "S 1.66 -0.96 -1.56", "W -1.53 2.79 0.00", "S 0.00 1.92 1.56", "S 0.00 1.91 -1.56", "W 1.53 2.79 0.00", "S 3.12 1.80 1.54", "S 3.12 1.80 -1.54", "S 1.59 4.62 -1.56", "W -1.65 -2.72 0.00", "S 0.00 -3.61 1.54", "S 0.00 -3.61 -1.54", "W 1.65 -2.72 0.00", "S 3.21 -3.69 1.56", "S 3.21 -3.69 -1.56", "S -3.21 -3.69 1.56", "W -3.18 -0.07 0.00", "S -1.66 -0.96 1.56", "S -1.66 -0.96 -1.56"], "landing_from_above": ["Ag 0.15 -0.09 0.32", "W 3.24 -0.08 0.04", "S 4.86 -0.95 1.58", "S 4.82 -0.94 -1.55", "S -3.17 1.83 1.53", "S -3.16 1.83 -1.57", "S 1.90 -1.09 1.74", "S 1.78 -1.03 -1.57", "W -1.60 2.82 -0.02", "S -0.02 2.02 1.62", "S -0.01 1.98 -1.58", "W 1.53 2.82 0.00", "S 3.13 1.81 1.55", "S 3.12 1.79 -1.52", "S 1.59 4.63 -1.57", "W -1.68 -2.73 0.00", "S -0.01 -3.61 1.55", "S 0.01 -3.59 -1.52", "W 1.69 -2.76 0.04", "S 3.25 -3.74 1.58", "S 3.22 -3.70 -1.55", "S -3.23 -3.70 1.56", "W -3.24 -0.02 -0.02", "S -1.77 -0.99 1.62", "S -1.72 -0.98 -1.58"], "top_of_the_path": ["Ag 0.16 -0.09 0.00", "W 3.24 -0.08 0.00", "S 4.84 -0.94 1.56", "S 4.84 -0.94 -1.56", "S -3.17 1.83 1.55", "S -3.17 1.83 -1.55", "S 1.84 -1.06 1.66", "S 1.84 -1.06 -1.66", "W -1.60 2.82 0.00", "S -0.02 2.00 1.60", "S -0.02 2.00 -1.61", "W 1.52 2.82 0.00", "S 3.12 1.80 1.53", "S 3.12 1.80 -1.53", "S 1.59 4.64 -1.57", "W -1.68 -2.73 0.00", "S 0.00 -3.60 1.53", "S 0.00 -3.60 -1.53", "W 1.69 -2.76 0.00", "S 3.24 -3.72 1.56", "S 3.24 -3.72 -1.56", "S -3.22 -3.69 1.57", "W -3.24 -0.02 0.00", "S -1.74 -0.98 1.60", "S -1.74 -0.98 -1.60"]}, "run_times": ["relaxation with r²SCAN+rVV10 in our DFT code (3 atoms): 5 s on 8 vCPUs (AMD EPYC).", "starting structures, relaxed by the learned potential PET-MAD-S 1.6 (80 atoms): 46 s on 4 vCPUs (AMD EPYC).", "r²SCAN+rVV10 relaxations in our DFT code, with searches for lower electronic states, 27 runs (80 to 81 atoms): 65 to 281 s each on 16 vCPUs (AMD EPYC).", "a search for resting places and paths, by the learned potential PET-MAD-S 1.6 (81 atoms): 299 s on 8 vCPUs (AMD EPYC).", "r²SCAN+rVV10 climbing elastic band in our DFT code, with a search for lower electronic states at its top, 2 runs (81 atoms): 274 to 343 s each on 16 vCPUs (AMD EPYC).", "single points in our DFT code, with searches for lower electronic states, by r²SCAN+rVV10, rev-vdW-DF2, RPBE, 4 runs (1 to 81 atoms): 34 to 405 s each on 16 vCPUs (AMD EPYC).", "HSE06+rVV10 single point in our DFT code, started from r²SCAN+rVV10's, with searches for lower electronic states, 3 runs (1 to 81 atoms): 17 to 36 s each on one H200.", "HSE06+rVV10 single point in our DFT code, started from r²SCAN+rVV10's, with searches for lower electronic states (81 atoms): 36 s on one H100.", "single points in our DFT code, with searches for lower electronic states, by r²SCAN+rVV10 (80 atoms): 72 s on 16 vCPUs (AMD EPYC).", "r²SCAN+rVV10 relaxation of the solid metal in our DFT code (1 atoms): 7 s on 8 vCPUs (AMD EPYC)."]}